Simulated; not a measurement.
{"formula": "IrZn2", "space_group": "I4/mmm", "property": "Mössbauer parameters", "of": {"nucleus": "193Ir"}, "method": {"name": "r²SCAN", "program": "dft", "known_error": "These runs use's own PAW data, which differ from the ground state's."}, "notes": ["Spin–orbit coupling is left out, which can move the gradients at and beside Ir. In our tests it moved some heavy elements' by next to nothing, and Bi's in Bi₂Se₃ by over half."], "caution": "The crystal's structure or ground state is in some doubt; see the notes after the results.", "values": {"sites": {"Ir": {"isomer_shift_mm_per_s": -1.01, "quadrupole_splitting_mm_per_s": 0.52, "Vzz_1e21_V_per_m2": 3.36, "asymmetry": 0, "Vzz_axis": "along c (towards a neighbouring Zn)"}}}, "structure": {"cell": {"a": 3.075, "c": 8.621}, "sites": [["Ir", "2a", 0, 0, 0], ["Zn", "4e", 0, 0, 0.3348]], "relaxed_in": "r²SCAN", "starting_structure": "a calculated one from the Alexandria database"}, "ground_state": {"method": "r²SCAN", "program": "dft", "energy_above_hull_meV_per_atom": 68, "magnetic_order": "none"}, "notes_on_the_results": {"notes": ["The parameters are for atoms at rest. Velocities are for the γ ray of 73 keV. The splitting has the sign of eQVzz, for the ground level's tabulated quadrupole moment Q of +751 mb (Stone, IAEA, INDC(NDS)-0833, 2021).", "At Ir, a coarser mesh of k-points changes the quadrupole splitting by 0.04 mm/s.", "By Löwdin's projections in the DFT code, Ir's d orbitals hold 8.55 electrons, and dxy + dx²−y² − (dxz + dyz)/2 − dz² is −0.10, with z along the axis of Vzz. These counts move charge from anions to cations, so they compare only between sites with like neighbours, and to about 0.03 electron. A positive imbalance makes Vzz more positive, but uneven p orbitals, which aren't counted, often outweigh it.", "The isomer shift is against Ir metal, from the density at the nucleus by a straight line that is fitted to the measured shifts of 7 sites. So few sites make the known error itself unsure, and five of them are complex ions, which we calculated in salts of our own choice.", "The remaining notes are on the crystal's structure and ground state.", "Another structure of this formula, one from OQMD in space group Cmcm, lies 62 meV per atom below the crystal."]}, "run_times": {"this_property": ["r²SCAN single point with electric field gradients (3 atoms, 23,328 k-points): 65 s on 4 vCPUs (Intel Xeon).", "r²SCAN single point with electric field gradients on a coarser k-mesh as a check (3 atoms, 9,600 k-points): 14 s on 4 vCPUs (Intel Xeon).", "r²SCAN single point (3 atoms, 5,400 k-points): 25 s on 4 vCPUs (Intel Xeon).", "Together these used 6.9 vCPU-minutes."]}}